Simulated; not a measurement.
{"formula": "KCl", "space_group": "Fm-3m", "property": "sound speeds, the Debye temperature, and rough estimates of the thermal conductivity", "method": {"name": "Christoffel's equation for sound, starting from the crystal as relaxed in revTPSS", "program": "VASP 6.6.1", "run_in": "revTPSS", "by_quantity": ["Debye temperature, longitudinal speed of sound, transverse speed of sound: revTPSS, from the elastic constants"], "in_general": "The elastic constants, from strained cells in the ground state's own method, give the speeds and the Debye temperature. Cahill's model gives the conductivity of a glass, and Slack's formula a rough one for the crystal, with no scattering calculated and the anharmonicity guessed from Poisson's ratio. In our test on 51 measured crystals, with r²SCAN's elastic constants, Slack's was typically off by a factor of 2.6, either way. The ground state's own program gives the stresses. Our own scripts fit the elastic constants to them, and apply the published formulas."}, "structure": {"cell": {"a": 6.364}, "sites": [["K", "4a", 0, 0, 0], ["Cl", "4b", 0.5, 0.5, 0.5]], "relaxed_in": "revTPSS", "starting_structure": "a measured one from the Crystallography Open Database"}, "values": {"longitudinal_sound_speed_of_a_polycrystal_in_km/s": 3.82, "shear_sound_speed_of_a_polycrystal_in_km/s": 2.18, "Debye_mean_of_the_sound_speeds_in_km/s": 2.38, "highest_sound_speed_in_any_direction_in_km/s": 4.34, "lowest_sound_speed_in_any_direction_in_km/s": 1.82, "acoustic_impedance_of_a_polycrystal_in_MRayl": 7.3, "Debye_temperature_from_the_elastic_constants_in_K": 222, "least_lattice_thermal_conductivity_at_300_K_by_Cahill's_model_in_W/(m_K)": 0.43, "lattice_thermal_conductivity_at_300_K_by_Slack's_formula_in_W/(m_K)": 3.7}, "notes_on_the_results": {"notes": ["Sound, from the elastic constants by VASP's revTPSS: in a polycrystal 3.82 km/s lengthwise and 2.18 in shear, from a bulk modulus of 15.9 GPa, a shear modulus of 9.1 GPa and a density of 1.92 g/cm³. Its acoustic impedance is 7.3 MRayl.", "The three waves' speeds in km/s are 4.34, 1.82 and 1.82 along a. Over all directions they range from 1.82 to 4.34.", "Debye temperature: 222 K, from a mean speed of 2.38 km/s, which is over the single crystal's directions and weights the slowest waves most.", "Cahill's model gives 0.43 W/(m K) at 300 K for the conductivity that its lattice would have as a glass, which is roughly the least that it could have.", "Slack's formula gives 3.7 W/(m K) at 300 K, for 2 atoms in the primitive cell and a Grüneisen parameter of 1.54, which is only guessed from Poisson's ratio, 0.26. No scattering of phonons was calculated."]}, "run_times": {"this_calculation": ["The learned potential PET-OMat, finite-difference Hessian to precondition DFT's relaxation, 2 runs (2 atoms): 1 to 2 s each on 4 vCPUs (Intel Xeon).", "VASP, revTPSS relaxation in a fixed cell for the elastic constants, 2 runs (2 atoms, 7×7×7 k-mesh, 1 step): 26 to 32 s each on 4 vCPUs (Intel Xeon).", "Together these used 4.1 vCPU-minutes."]}}